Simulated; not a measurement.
{"formula": "C28H22CuN4O6", "space_group": "P-1", "property": "band gap", "method": {"name": "HSE06, without phonons or spin–orbit coupling", "program": "dft", "known_error": "In our tests on nine magnetic oxides of copper, HSE06's gap was always wider than the measured one, by 1.4 eV on average."}, "notes": ["The least direct gap is taken within one spin.", "Excitations within a partly filled d shell can absorb light far below this gap.", "Coordinates of k are in the reciprocal axes of the conventional cell.", "The remaining notes are on the crystal's structure and ground state.", "r²SCAN binds monovalent Cu in oxides too weakly against divalent Cu and the metal, by about 0.1 eV for each Cu atom in our test against measurement. So it makes Cu₂O unstable against CuO and Cu, though the real one is stable.", "r²SCAN+rVV10 can choose the wrong magnetic order, or give one to a crystal that really has none."], "caution": "The crystal's structure or ground state is in some doubt; see the notes after the results.", "structure": {"cell": {"a": 8.15, "b": 8.172, "c": 10.934, "alpha": 69.1, "beta": 75.6, "gamma": 59.66}, "sites": [["N", "2i", 0.2719, 0.8669, 0.0346], ["N", "2i", 0.416, 0.3036, 0.9883], ["H", "2i", 0.1512, 0.3354, 0.087], ["H", "2i", 0.1544, 0.5028, 0.6604], ["H", "2i", 0.1699, 0.7774, 0.636], ["H", "2i", 0.1482, 0.5494, 0.9609], ["H", "2i", 0.2373, 0.481, 0.1121], ["H", "2i", 0.26, 0.9614, 0.1985], ["H", "2i", 0.2897, 0.6586, 0.4474], ["H", "2i", 0.3829, 0.1976, 0.2939], ["H", "2i", 0.4039, 0.5068, 0.2656], ["H", "2i", 0.4089, 0.7123, 0.8867], ["H", "2i", 0.3476, 0.2475, 0.8353], ["Cu", "1a", 0, 0, 0], ["C", "2i", 0.1237, 0.1717, 0.7207], ["C", "2i", 0.1213, 0.9817, 0.7347], ["C", "2i", 0.1762, 0.9107, 0.6267], ["C", "2i", 0.1971, 0.2663, 0.5946], ["C", "2i", 0.207, 0.4381, 0.5789], ["C", "2i", 0.2262, 0.4243, 0.0401], ["C", "2i", 0.2471, 1.0008, 0.5026], ["C", "2i", 0.2597, 0.1819, 0.4898], ["C", "2i", 0.2812, 0.5248, 0.4605], ["C", "2i", 0.3337, 0.2686, 0.372], ["C", "2i", 0.3474, 0.881, 0.1275], ["C", "2i", 0.3451, 0.4387, 0.3575], ["C", "2i", 0.4183, 0.7547, 0.9664], ["C", "2i", 0.4583, 0.2244, 0.8861], ["O", "2i", 0.0675, 0.2395, 0.8157], ["O", "2i", 0.0688, 0.8943, 0.8482], ["O", "2i", 0.2996, 0.9333, 0.4069]], "relaxed_in": "r²SCAN+rVV10", "starting_structure": "a measured one from the Crystallography Open Database"}, "values": {"band_gap_eV": 2.54, "gap_type": "between opposite spins", "valence_top_at": "zone-boundary point k = (0.5, 0.5, 0)", "conduction_bottom_at": "zone-boundary point k = (0.5, 0.5, 0.5)", "least_direct_gap_eV": 2.57, "least_direct_gap_at": "zone-boundary point k = (0.5, 0.5, 0)", "sizes_of_the_largest_moments_within_atomic_spheres_μB": {"Cu": 0.75}}, "ground_state": {"method": "r²SCAN+rVV10", "program": "dft", "energy_above_hull_meV_per_atom": 240, "band_gap_eV": 1.5, "magnetic_order": "ferromagnetic", "kind_of_order_is_decided_in_this_method": false}, "notes_on_the_results": {"notes": ["The valence top is in the minority spin, and the conduction bottom in the other.", "The remaining notes are on the crystal's structure and ground state.", "The crystal's relaxation moved far from the starting structure.", "Its volume ends 6% smaller than in the measured structure from which it began. The calculation leaves out thermal and zero-point expansion.", "The magnetic order is undecided, since the lowest states are too close to rank with confidence. The spins lie 8.1 Å or more apart and hardly couple, so they would be paramagnetic at all but the lowest temperatures."]}, "run_times": {"this_property": ["HSE06 single point with band energies (61 atoms, 18 k-points, bands at 7 k-points, spin-polarised): 64 s on 32 vCPUs (Intel Xeon)."]}}